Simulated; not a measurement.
{"property": "binding of a point defect to a dislocation", "host": "GaAs", "host_structure": "zinc-blende", "dislocation": "30° Shockley partial", "burgers_vector": "1/6⟨112⟩, 2.31 Å long", "line": "⟨110⟩", "glide_plane": "{111}", "core": "As core", "form": "glide set, with its core atoms paired along the line", "defect": "O in place of As", "series": ["Substitutes for As, and its vacancy, at the 30° Shockley partial (As core) in GaAs, by defect", "O in place of As at the dislocations of GaAs, by dislocation"], "definition": "The defect's energy in the perfect crystal less that at its best place found at the core, each over the same cell without it, so that a positive value means attraction. The defect is defined by the atoms added and removed, and may take any shape. The main value has the Fermi level at the middle of each method's own gap, and on each side the charge that HSE06 makes stable there, among those found. The cores' own bands keep their filling.", "cell": "A periodic cell of 576 atoms, 16.0 Å long along the line, has two straight dislocations of opposite sign, joined by a ribbon of intrinsic stacking fault. Each lies 19 Å from the nearest other, and the cell was strained to cancel its mean stress, except along the line. The two cores are chemically unlike, and can carry opposite charges, which shifts each one's electrostatic potential. One dislocation takes the defect.", "method": "Plane-wave PAW DFT in our DFT code, at 0 K, with no vibrations or spin–orbit coupling. Every run has a cutoff of 330 eV (the middle of its fade, and below the program's default for many elements), with our DFT code's larger frozen core for As, and Gaussian smearing of 0.01 eV. r²SCAN relaxed the structures, at its own lattice. The values in HSE06 and a dielectric-dependent r²SCAN hybrid (8.6% exact exchange, which is 1/ε∞ in r²SCAN) are single points on those. Each supercell's energy follows our DFT code's search for lower electronic states, magnetic ones included. The reference is a perfect supercell of 576 atoms with the same length along the line. Forces are under 0.02 eV/Å, at the k-point (¼, ¼, ¼). Charged cells have Kumagai and Oba's correction, with r²SCAN's static permittivity (a mean of 13.7), and the two cells are aligned by the potential at the atoms farthest from the cores. A charge counts only where our own test finds its carriers bound to the defect, and not spread through the cell or along a core. A carrier that only a hybrid's own relaxation would trap is missed.", "search": "At the core the learned potential PET-MAD made 62 relaxations, from unlike sites and from random leaps. At each charge of the main search another learned potential relaxed 42 starts. DFT relaxed 28 structures: the lowest of those and some sites picked for their strain or bonding, and at other charges its own lowest and some with a bond opened. The perfect crystal was searched likewise, with 13 in DFT.", "known_errors": "This kind of calculation missed its small check against measurements. In Si, r²SCAN binds neutral O 44% and neutral B 90% more strongly than measured, and neutral Au 53% more weakly, though measurements average over sites. A weaker check of sites, mostly against images of nitride alloys, passed with 9 of 10: in eight cases in GaN, AlN and diamond (four from one experiment) r²SCAN puts the solute on the observed side of the core, as its size alone would, and in GaN it picks the dislocation that gathers more Al, but not the one that gathers more Mg. Binding energies in other hosts, and the charge levels, are unchecked. In 15 repeats, a cell with 1.8 times the atoms changed r²SCAN's binding by 0.025 eV (3%) on average, and by up to 0.08 eV (20%) for a charged dopant in GaAs. In 5, a longer line changed it by 0.016 eV (1%) on average. In 29 random cases, two searches from different seeds, one twice as wide and neither with exchanges of atoms, gave main values within 0.05 eV in 25. For a vacancy and an interstitial in SiC they differed by 0.6 and 0.7 eV (19 and 66%). In 6 cases the energy at some charge differed by over 0.1 eV, so the other charges and the levels are less sure. On 67 bindings in 14 semiconductors, r²SCAN in VASP differed by 0.024 eV (2%) on average, and at most by 0.18 eV (43%), for Cu in InP. That leaves out five in which VASP ended in another spin state, and those in which it gave no value. In 58 tests of r²SCAN, PBEsol and RPBE on small cells, these settings gave forces within 0.5% of those at 600 eV with the default cores.", "doubts": ["A charged defect's binding here includes the electrostatic potential of a charged line, which depends on the distance to the other core, and in a real crystal on its screening."], "charge": {"at_the_core": -1, "in_the_perfect_crystal": 1}, "binding_energy_eV": {"r²SCAN": 1.92, "HSE06": 1.86, "dielectric-dependent r²SCAN hybrid": 1.97}, "agreement": "All find attraction. They span 0.11 eV, or 6% of their mean size.", "by_charge": {"+1": {"r²SCAN at the core": "3 Ga at 1.98–1.99 Å, 0.0 μB, and metastable, as freeing carriers to a band gains 0.38 eV", "r²SCAN in the perfect crystal": "3 Ga at 2.01–2.02 Å, 0.0 μB"}, "0": {"r²SCAN at the core": "3 Ga at 1.95–1.98 Å, 1.0 μB, and metastable, as freeing carriers to a band gains 1.03 eV", "r²SCAN in the perfect crystal": "3 Ga at 2.00 Å, 1.0 μB"}, "−1": {"r²SCAN at the core": "3 Ga at 1.97–1.98 Å, 0.0 μB", "r²SCAN in the perfect crystal": "3 Ga at 1.93–2.04 Å, 0.0 μB", "binding_eV": {"r²SCAN": 2.39, "HSE06": 2.42}}, "−2": {"r²SCAN at the core": "3 Ga at 1.93–2.09 Å, 1.0 μB, but not stable while the clean core is neutral, so the core itself may hold these carriers", "r²SCAN in the perfect crystal": "leaves electrons in a band"}, "−3": {"r²SCAN at the core": "3 Ga at 1.95–2.02 Å, 0.0 μB, but not stable while the clean core is neutral, so the core itself may hold these carriers", "r²SCAN in the perfect crystal": "leaves electrons in a band"}}, "charge_levels": {"about": "Transitions between the charges that count, in eV above the perfect crystal's valence edge, so with no shallow, hydrogen-like ones. HSE06 has only the charges that r²SCAN makes stable, or nearly so, in or near its gap, at the core or in the crystal. The core's are given only within the window in which the clean core stays neutral, as judged by the clean array's bands and by opening a bond to trap two carriers.", "r²SCAN": {"crystal's_gap": 0.96, "in_the_perfect_crystal": {"+1/−1": 0.71}, "window": [0.1, 0.65], "at_the_core": "none found", "binding_eV_with_the_Fermi_level_at_the_window's_ends": [1.17, 2.27]}, "HSE06": {"crystal's_gap": 1.36, "in_the_perfect_crystal": {"+1/−1": 0.96}, "window": [0.12, 0.93], "at_the_core": "none found", "binding_eV_with_the_Fermi_level_at_the_window's_ends": [0.73, 2.35]}}, "by_place": {"about": "r²SCAN's binding at each unlike place that it relaxed, with the charge +1 there and in the perfect crystal. It leaves out 4 where the defect didn't hold that charge or the other dislocation changed, which may be lower.", "columns": ["x from the core's middle (Å)", "y", "the clean site's volume (% over the crystal's)", "nearest atoms", "binding (eV)"], "rows": [[0.5, -4.4, -4.8, "3 Ga at 1.98–1.99 Å", 0.58], [-3.5, -0.3, -3.7, "3 Ga at 1.97–1.99 Å", 0.54], [-2.7, 2.2, 6.4, "3 Ga at 1.97–2.09 Å", 0.02], [10.0, 8.8, 0.1, "3 Ga at 2.01–2.02 Å", 0.01, "between the dislocations"]]}, "structures_in_r²SCAN": {"about": "Of the main states. Atoms are given in Å from the guest, with z along the line, and at the core y normal to {111}. The crystal's nearest neighbours are 2.45 Å apart. A Löwdin charge depends on its basis, and suits only a comparison of the two places.", "clean_core": {"period_ang": 8.02, "in_8.02_ang_of_line": {"rings_of_3_4_5_or_7_atoms": {"5": 3}, "atoms_without_their_four_usual_neighbours": {"As bonded to 1 As and 3 Ga": 2}}, "shortest_and_longest_bonds_ang": {"Ga–As": [2.4, 2.56], "As–As": [2.53, 2.53]}, "least_and_greatest_bond_angle_deg": [91, 124]}, "at_the_core": {"ang_from_the_core's_middle": 1.1, "side": "the extra half-plane's (compressed)", "clean_site's_Voronoi_volume_percent_over_the_crystal's": 5.3, "clean_site's_neighbours": {"As": 1, "Ga": 3}, "electron's_potential_energy_at_the_clean_site_over_the_far_atoms'_eV": -0.57, "nearest_atoms": "3 Ga at 1.97–1.98 Å", "ang_off_its_site": 0.75, "host_atoms_that_moved_over_0.3_bonds": 1, "Lowdin_charge_e": -0.68, "moment_added_to_the_cell_muB": 0.0, "charge_correction_eV": 0.05, "atoms": ["O 0.00 0.00 0.00", "Ga -0.02 -1.97 0.00", "Ga -1.74 0.89 0.32", "Ga 1.75 0.87 -0.35", "As 3.09 0.21 1.66", "As -3.09 0.21 -1.66", "As 1.06 -2.95 1.99", "As 1.06 -2.93 -2.04", "As -2.26 -2.99 0.18", "As -1.69 3.39 0.77", "As 1.75 3.35 -0.82", "As -3.08 0.22 2.33", "As 3.13 0.23 -2.34", "Ga -1.97 1.03 -3.68", "Ga 2.05 1.03 3.76"]}, "in_the_perfect_crystal": {"nearest_atoms": "3 Ga at 2.01–2.02 Å", "ang_off_its_site": 0.49, "host_atoms_that_moved_over_0.3_bonds": 0, "Lowdin_charge_e": -0.67, "moment_added_to_the_cell_muB": 0.0, "charge_correction_eV": 0.06, "atoms": ["O 0.00 0.00 0.00", "Ga 0.32 -1.99 0.00", "Ga -0.67 0.81 -1.72", "Ga -0.67 0.81 1.72", "Ga 3.19 1.13 0.00", "As -3.02 0.13 1.97", "As -3.02 0.13 -1.97", "As -1.88 -3.07 0.00", "As -0.66 3.31 1.93", "As -0.66 3.31 -1.93", "As 1.56 -2.99 1.94", "As 1.56 -2.99 -1.94", "As 0.45 0.15 3.88", "As 0.45 0.15 -3.88", "Ga -4.21 0.97 0.00", "Ga -3.05 -2.31 2.01", "Ga -3.05 -2.31 -2.01"]}}, "run_times": ["r²SCAN relaxation of the host alone in the dipole's cell, with a search for lower electronic states, in our DFT code (576 atoms): 48 s on one H200.", "a search of a defect's sites and shapes, with the learned potential PET-MAD, 2 runs (576 atoms): 295 to 413 s each on 16 vCPUs (AMD EPYC).", "r²SCAN relaxation of the defect in the dipole's cell, with a search for lower electronic states, in our DFT code, 20 runs (576 atoms): 48 to 146 s each on one H100.", "r²SCAN relaxation of the defect in the dipole's cell, with a search for lower electronic states, in our DFT code, 8 runs (576 atoms): 54 to 88 s each on one H200.", "relaxations with a learned potential, and not DFT, 10 runs (576 atoms): 4 to 19 s each on one shared H100.", "r²SCAN relaxation of the host after the guest has left, in the dipole's cell, with a search for lower electronic states, in our DFT code, 6 runs (576 atoms): 58 to 69 s each on one H100.", "HSE06 single point of the defect in the dipole's cell, with a search for lower electronic states, in our DFT code, 3 runs (576 atoms): 105 to 111 s each on one H100.", "HSE06 single point of the host alone in the dipole's cell, with a search for lower electronic states, in our DFT code (576 atoms): 93 s on one H100.", "r²SCAN relaxation of carriers that the clean core traps, in the dipole's cell, with a search for lower electronic states, in our DFT code (576 atoms): 52 s on one H200.", "r²SCAN relaxation of carriers that the clean core traps, in the dipole's cell, with a search for lower electronic states, in our DFT code (576 atoms): 54 s on one H100.", "HSE06 single point of carriers that the clean core traps, in the dipole's cell, with a search for lower electronic states, in our DFT code (576 atoms): 89 s on one H200.", "dielectric-dependent r²SCAN hybrid single point of the defect in the dipole's cell, with a search for lower electronic states, in our DFT code (576 atoms): 132 s on one H100.", "dielectric-dependent r²SCAN hybrid single point of the host alone in the dipole's cell, with a search for lower electronic states, in our DFT code (576 atoms): 113 s on one H200.", "r²SCAN relaxation of the host alone in the perfect supercell, with a search for lower electronic states, in our DFT code (576 atoms): 41 s on one H100.", "r²SCAN relaxation of the defect in the perfect supercell, with a search for lower electronic states, in our DFT code, 7 runs (576 atoms): 46 to 103 s each on one H100.", "r²SCAN relaxation of the defect in the perfect supercell, with a search for lower electronic states, in our DFT code, 6 runs (576 atoms): 40 to 101 s each on one H200.", "HSE06 single point of the defect in the perfect supercell, with a search for lower electronic states, in our DFT code (576 atoms): 98 s on one H200.", "HSE06 single point of the host alone in the perfect supercell, with a search for lower electronic states, in our DFT code (576 atoms): 87 s on one H200.", "HSE06 single point of the defect in the perfect supercell, with a search for lower electronic states, in our DFT code, 2 runs (576 atoms): 108 to 115 s each on one H100.", "dielectric-dependent r²SCAN hybrid single point of the defect in the perfect supercell, with a search for lower electronic states, in our DFT code (576 atoms): 125 s on one H100.", "dielectric-dependent r²SCAN hybrid single point of the host alone in the perfect supercell, with a search for lower electronic states, in our DFT code (576 atoms): 114 s on one H200."]}